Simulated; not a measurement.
{"formula": "Sr3WO6", "space_group": "P2_1/c", "property": "point defect", "of": {"defect": "interstitial O"}, "method": {"name": "r²SCAN supercell at one k-point, searched from several starting structures in PBEsol, corrected for its size, and set against HSE06's band edges", "program": "VASP 6.6.1, with our DFT code for the band edges and the permittivity, and pydefect 0.10.1 for the correction"}, "notes": ["Charges from +2 to −2 were calculated, in a supercell of 80 atoms whose images lie 11.6 Å apart. There, at one mean-value k-point, away from Γ, VASP relaxed 16 defect structures with PBEsol, and then, with r²SCAN, the best at each charge that the defect held. A relaxation stops, often at its first step in the second functional, once it is predicted to gain under 4 meV more in the first or 8 meV in the second, and that gain is counted. One that runs out of steps may have up to 50 meV left. The size correction (after Kumagai and Oba) uses a static permittivity of 18 to 25 by axis.", "The band edges are HSE06's, by our DFT code, 4.5 eV apart. Aligned by the mean electrostatic potential, HSE06's valence-band top lies 0.74 eV below r²SCAN's, and its conduction-band bottom 0.38 eV above r²SCAN's, whose gap is 3.41 eV with the supercell's settings. These values leave out spin–orbit coupling, which narrows the ground state's gap by 0.05 eV. Unless it is said below, a deep level stays put while those edges move, so its depth changes by that edge's shift.", "Only its likeliest places were calculated, so a lower one may have been missed. Only the nearest neighbours are listed, so longer bonds may be left out.", "The remaining notes are on the crystal's structure and ground state.", "In a wide-gap oxide of Ti, V, Nb, Ta, Mo or W, the gap in r²SCAN is typically 0 to 15% below the measured edge of absorption, by our tests."], "caution": "Some of these results are doubtful; see the notes after them.", "values": {"stable_charges": null, "transition_levels": null, "formation_energy_with_fermi_level_at_valence_band_top_eV": null, "formation_energy_with_fermi_level_in_mid_gap_eV": null}, "structure": {"cell": {"a": 5.821, "b": 6.07, "c": 10.18, "beta": 124.89}, "sites": [["Sr", "2a", 0, 0, 0], ["Sr", "4e", 0.2314, 0.0519, 0.7454], ["W", "2d", 0.5, 0, 0.5], ["O", "4e", 0.1858, 0.1731, 0.4552], ["O", "4e", 0.2697, 0.7371, 0.4355], ["O", "4e", 0.385, 0.0467, 0.2828]], "relaxed_in": "r²SCAN", "starting_structure": "a calculated one from the Materials Project"}, "ground_state": {"method": "r²SCAN", "program": "our DFT code", "energy_above_hull_meV_per_atom": 6, "magnetic_order": "none"}, "notes_on_the_results": {"notes": ["The defect's levels aren't settled, since at a charge of +1 and −2 the whole cell rearranged. Started from the same rearrangement, the perfect supercell gains nothing that matters in PBEsol, so the rearrangement is the defect's own, and reaches too far for this cell.", "The study goes on without counting those runs of the defect, so none of the numbers below is settled. That leaves no calculated state at a charge of +1, though one there may be stable. It may lie far lower, so any formation energy below may be far too high, and any charge beyond those that were calculated is a guess. As the Fermi level rises through the gap, the defect's charge goes from +2 to 0, then −1, then −2. (+2/0) isn't settled: at a charge of +1, a state that holds its electron may be missing. Whatever that state's energy, the charges +2 and 0 cross 1.10 eV above the valence-band top and 3.43 eV below the conduction-band bottom. The charge of 0 may not be stable at all, since the state at a charge of +1 may lie lower. (0/−1) isn't settled: it comes out 2.55 eV above the valence-band top and 1.98 eV below the conduction-band bottom, but would move towards the trapped hole's level by as much as that one is too deep. The crossing (0/−2) doesn't depend on that, and lies 2.80 eV above the valence-band top. (−1/−2) lies 3.05 eV above the valence-band top and 1.48 eV below the conduction-band bottom: its hole traps itself on a pair of O that were 2.34 Å apart. That comes from the closed shell's own orbital, counted from the band edge, which avoids the self-interaction that spreads such a carrier. This level moves with that edge, so HSE06's shift is no part of its depth.", "At a charge of −2, it has 1 W at 2.00 Å, 2 O at 2.35 Å and 3 Sr at 2.36 to 2.44 Å, and one O atom has moved 1.1 Å away from it. At a charge of 0, it has 1 O at 1.51 Å. At a charge of +2, it has 2 O at 1.47 Å. At a charge of −1 the defect has the trapped hole. It is shared by two O, which close from 2.34 to 2.16 Å and hold 41% and 33% of its orbital.", "Formation energy, not settled: 1.94 eV with the Fermi level in mid-gap (−0.26 eV at the valence-band top and −1.53 eV at the conduction-band bottom), under the conditions of growth that favour the defect most, with a chemical potential, counted from the element at 0 K, of −1.10 eV for O, in equilibrium with O₂ gas at 1000 K and 1 bar. Under the conditions that favour it least, it costs 2.91 eV more. Where the energy is below zero, the defect would form until it had moved the Fermi level.", "At a charge of −1 the defect can capture an electron from the conduction-band bottom, which frees 1.48 eV. Its luminescence isn't settled, since its levels aren't, so these numbers are only for information. The atoms then move, by 2.4 amu^½ Å in mass-weighted distance, and give 0.92 eV to phonons, so the emission peaks at 0.56 eV. Of that relaxation, 0.33 eV is the correction for the cell's size, mostly for the ions' polarisation beyond it. The motion and its forces are only those within the cell. By the forces that set off that motion, the phonons' mean energy is 64 meV, and so the Huang–Rhys factor is 14. That makes the band 0.57 eV wide at half its height in the cold, and 0.62 eV at 300 K. The two states' parabolas cross 0.09 eV up, which is the classical barrier to capture without light. Any error in HSE06's gap passes into these energies.", "At a charge of +2, 0 and −2 at least one starting structure didn't settle, or rearranged the whole cell, and is left out.", "These further numbers aren't settled. States at a charge of +1 and −2 aren't counted, since the whole cell rearranged. If they are counted, then by r²SCAN's own states, at +2, +1, 0, −1 and −2, without the trapped one, (+2/+1) lies 0.84 eV above the valence-band top, (+1/0) lies 1.36 eV above the valence-band top and (0/−2) lies 2.16 eV below the conduction-band bottom.", "The remaining notes are on the crystal's structure and ground state.", "The crystal lies 6 meV per atom above another structure of this formula, one from the Materials Project in space group P1."], "on_the_method": {"known_error": "This sort of defect wasn't checked systematically, but donors' levels deeper than 0.1 eV were 0.4 eV from measured ones on average, and anion vacancies' 0.6 eV; formation energies were 0.5 eV off for Schottky and Frenkel pairs, nearly all in halides, and a like calculation of neutral oxygen vacancies was 0.8 eV off."}}, "run_times": {"this_property": ["Our DFT code, r²SCAN single point (20 atoms, 36 k-points): 14 s on 4 vCPUs (AMD EPYC).", "Our DFT code, HSE06 single point with band energies (20 atoms, 24 k-points, bands at 5 k-points): 94 s on 16 vCPUs (AMD EPYC).", "Our DFT code, r²SCAN single point with band energies (20 atoms, 64 k-points, bands at 4 k-points): 21 s on 4 vCPUs (AMD EPYC).", "Our DFT code, r²SCAN DFPT Γ-point phonons, permittivity and Born charges with their ground state (20 atoms, 36 k-points, further k-points of its own for the field's response): 51 s on 16 vCPUs (AMD EPYC).", "pydefect, finite-size charge corrections, 25 runs: 2 to 3 s each on 4 vCPUs, summing to 54 s.", "Its runs, timed or not, include those on the perfect crystal, and any on an element, but not those behind its hull of competing phases."]}}